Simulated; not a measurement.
{"formula": "C10H18O5", "space_group": "C2", "property": "spin–orbit splittings at the band edges", "method": {"name": "r²SCAN with spin–orbit coupling", "program": "dft", "known_error": "In our tests on 11 semiconductors with no atom heavier than tellurium, r²SCAN's split-off energies were typically 5% under the measured ones (in Carrier and Wei, arXiv:cond-mat/0403409), while its gaps are usually too narrow, and its spin splittings have had only one test against measurement (Sakano et al., arXiv:1205.3005)."}, "notes": ["The bands, and so the gap, were made self-consistent with spin–orbit coupling, with no atom moved.", "Coordinates of k are in the reciprocal axes of the conventional cell.", "The remaining notes are on the crystal's structure and ground state.", "In a crystal of molecules, the gap in r²SCAN+rVV10 was typically 35 to 45% narrower than by G₀W₀ in our tests."], "values": {"r²SCAN_gap_without_the_coupling_eV": 5.6, "r²SCAN_gap_with_the_coupling_eV": 5.6, "valence_top_at": "near k = (0, 0.11, 0.5)", "conduction_bottom_at": "zone-boundary point k = (0, 0, 0.5)", "valence_spin_splitting_meV": 1, "conduction_spin_splitting_meV": 0, "conduction_spin_splitting_coefficient_α_eV_Å": "under 0.05"}, "structure": {"cell": {"a": 8.691, "b": 6.716, "c": 17.679, "beta": 90.71}, "sites": [["C", "4c", 0.05, 0, 0.1639], ["C", "4c", 0.1164, 0.502, 0.6842], ["C", "4c", 0.1425, 0.5074, 0.1271], ["C", "4c", 0.1456, 0.4162, 0.6061], ["C", "4c", 0.159, 0.2848, 0.1204], ["C", "4c", 0.2138, 0.0162, 0.1973], ["C", "4c", 0.2133, 0.2172, 0.0429], ["C", "4c", 0.2219, 0.0048, 0.2826], ["C", "4c", 0.206, 0.0511, 0.6358], ["C", "4c", 0.2301, 0.7592, 0.3765], ["H", "4c", 0.0355, 0.9556, 0.7949], ["H", "4c", 0.0449, 0.8944, 0.1168], ["H", "4c", 0.0458, 0.4003, 0.7176], ["H", "4c", 0.052, 0.5574, 0.0882], ["H", "4c", 0.0439, 0.348, 0.5793], ["H", "4c", 0.0605, 0.6469, 0.6825], ["H", "4c", 0.1108, 0.5479, 0.1846], ["H", "4c", 0.1098, 0.0577, 0.6754], ["H", "4c", 0.1337, 0.2636, -0.0019], ["H", "4c", 0.1437, 0.7562, 0.4214], ["H", "4c", 0.1552, 0.1293, 0.306], ["H", "4c", 0.1621, 0.823, 0.5683], ["H", "4c", 0.1735, 0.7806, 0.9681], ["H", "4c", 0.2037, 0.4594, 0.3381], ["H", "4c", 0.2239, 0.0556, 0.0412], ["H", "4c", 0.2092, 0.4043, 0.8269], ["H", "4c", 0.2498, 0.5816, 0.1128], ["H", "4c", 0.248, 0.0274, 0.4852], ["O", "4c", 0.0152, 0.1965, 0.1385], ["O", "4c", 0.1569, 0.8202, 0.3068], ["O", "4c", 0.1558, 0.9693, 0.5656], ["O", "4c", 0.2023, 0.5757, 0.5613], ["O", "4c", 0.2373, 0.7126, 0.8229]], "relaxed_in": "r²SCAN+rVV10", "starting_structure": "a measured one from the Crystallography Open Database"}, "ground_state": {"method": "r²SCAN+rVV10", "program": "dft", "energy_above_hull_meV_per_atom": 179, "magnetic_order": "none"}, "notes_on_the_results": {"notes": ["Without the coupling, neither edge is a threefold level that lies clear of the other bands, so no split-off energy is given.", "Spins at the valence edge: the band's two branches lie within 1 meV of each other. The edge lies 0.104 Å⁻¹ from the zone-boundary point k = (0, 0, 0.5), where time reversal makes them meet, and 1.3 meV higher than the band there. That is more than the splitting, so the edge has been moved by something else, and no linear coefficient describes it.", "Spins at the conduction edge: the band's two branches lie within 1 meV of each other. Near the zone-boundary point k = (0, 0, 0.5) they have no splitting that is linear in k, or one with a coefficient under 0.05 eV Å.", "The remaining notes are on the crystal's structure and ground state.", "Its volume ends 6% smaller than in the measured structure from which it began. The calculation leaves out thermal and zero-point expansion."]}, "run_times": {"this_property": ["r²SCAN single point, 2 runs (66 atoms): 7 s (24 k-points) and 52 s (100 k-points) on 16 vCPUs.", "r²SCAN single point with band energies, 2 runs (66 atoms, 24 k-points): 9 s (bands at 14 k-points) and 33 s (bands at 40 k-points) on 16 vCPUs (AMD EPYC).", "r²SCAN+SOC single point with band energies (66 atoms, 24 k-points, with a search for the band edges over many further k-points): 68 s on 16 vCPUs (AMD EPYC).", "Together these used 45 vCPU-minutes."]}}